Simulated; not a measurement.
{"material": "amorphous Sr₀.₇Y₀.₃O₁.₁₅ on GaN", "family": "amorphous insulators on GaN and silicon carbide", "design": {"channel": "GaN", "host": "Sr", "guest": "Y", "share": 0.3, "nitrogen": 0}, "what": "one cell of amorphous Sr₀.₇Y₀.₃O₁.₁₅", "formula": "Sr33Y14O54", "method": "Quenched from the melt with the learned potential PET-MAD, which also gave the vibrations, and relaxed with its cell in r²SCAN (our DFT code). The gap with vibrations is from one snapshot, so its difference from the gap at rest is noisy. A gap is at Γ. It passes over one filled level for every 20 anions, and up to as many empty ones that are spread over fewer than ten atoms. Our DFT code is version 0.2.0, and VASP is version 6.6.1, in our patched build r10. PET-MAD gives forces in two ways, as the gradient of its energy and by a quicker direct prediction, which needn't agree with it. This cell was quenched with the gradient, and the glasses in the method's own check against measurements with the direct forces. The optical permittivity is from r²SCAN in VASP.", "check_against_measurements": {"summary": "Barriers for holes were compared with 18 photoemission values from three groups, mostly of simple oxides on GaN. A change of insulator within one group's values was 0.63 eV off, against 1.03 eV for predicting no change, but among the metal oxides alone it was hardly better than predicting no change. Barriers for electrons failed the same check (1.6 eV off, no better than no change), and oxynitrides, the interface's own dipole and the other properties are unchecked.", "properties": {"barrier for holes": {"bar": "missed, with an error in a change of 0.63 eV, where 0.5 was allowed and predicting no change gives 1.03", "least_change_taken_as_resolved": "0.65 eV"}}, "failed": {"barrier for electrons": "an error in a change of 1.63 eV, against a bar of 0.50 and 1.60 for predicting no change"}}, "known_limit": "Against 12 measured cases on GaN and SiC, ten of this method's conduction edges were within about 0.8 eV, as often high as low. MgO's was about 3 eV too low, and that of an oxide of Al and Ti 1.5 eV too high. So a change in the barrier for electrons between insulators was no better than predicting none.", "caveats": ["By our own rule, a cell is partly crystallised if its cations' strongest Bragg peak is over half a perfect crystal's. Glassy ones have 0.15 to 0.4 of it, and some lie between.", "The hybrid's gaps of these glasses can miss those of real films by about 2 eV either way. Silica's is 9.9 eV against a measured 8.9 (Afanas'ev and Stesmans, 2000), and MgO's barriers on GaN are 2.3 eV for holes and 0.1 for electrons, against a measured 1.2 and 2.8 (Supardan and colleagues, 2019)."], "quench_ps": 13.8, "partly_crystallised": false, "density_g_cm3": 4.574, "optical_permittivity_zz": 3.445, "gap_ev": {"r2scan": 3.234, "hse06": 4.162, "dielectric_dependent_pbe0": 5.228, "dielectric_dependent_pbe0_with_vibrations": 4.973}, "cations": {"Sr": {"anions_around": 5.424, "median_bond_angstrom": 2.517}, "Y": {"anions_around": 5.643, "median_bond_angstrom": 2.26}}, "largest_force_left_ev_angstrom": 0.162, "structure_from_learned_potential": {"lattice_angstrom": [[12.326, 0.0, 0.0], [0.0, 12.326, 0.0], [0.0, 0.0, 12.326]], "sites_fractional": [["Sr", 0.7033, 0.6842, 0.8839], ["Sr", 0.9687, 0.3786, 0.3651], ["Sr", 0.9906, 0.3966, 0.0235], ["O", 0.6815, 0.1349, 0.8882], ["Sr", 0.623, 0.8397, 0.5558], ["O", 0.5444, 0.6291, 0.9967], ["O", 0.3178, 0.6843, 0.7209], ["Sr", 0.7348, 0.5918, 0.5907], ["O", 0.1108, 0.8904, 0.9618], ["Y", 0.5008, 0.0646, 0.6577], ["O", 0.8809, 0.4608, 0.1786], ["Sr", 0.9549, 0.1838, 0.7822], ["Y", 0.7288, 0.3747, 0.1741], ["O", 0.0175, 0.9652, 0.402], ["O", 0.3864, 0.9718, 0.7694], ["Sr", 0.2409, 0.5762, 0.872], ["O", 0.294, 0.0197, 0.3034], ["Sr", 0.9226, 0.8859, 0.0519], ["Sr", 0.9354, 0.4163, 0.6557], ["Sr", 0.6988, 0.3236, 0.8244], ["Y", 0.1482, 0.9069, 0.306], ["Y", 0.8006, 0.1475, 0.0152], ["O", 0.6299, 0.9212, 0.3581], ["O", 0.8116, 0.2289, 0.175], ["O", 0.3328, 0.2797, 0.2875], ["O", 0.318, 0.723, 0.9817], ["O", 0.618, 0.3322, 0.3072], ["Y", 0.9726, 0.6484, 0.8168], ["Sr", 0.2438, 0.4263, 0.181], ["O", 0.8076, 0.1731, 0.4272], ["Y", 0.2036, 0.1675, 0.2199], ["Sr", 0.2787, 0.2753, 0.9319], ["Sr", 0.4753, 0.5945, 0.6453], ["O", 0.0857, 0.2149, 0.3377], ["Y", 0.2651, 0.1096, 0.7189], ["O", 0.1287, 0.4992, 0.3319], ["Sr", 0.6805, 0.095, 0.2918], ["Sr", 0.4105, 0.1261, 0.4207], ["O", 0.0876, 0.5183, 0.7631], ["Sr", 0.9267, 0.641, 0.1598], ["O", 0.5505, 0.0645, 0.1401], ["O", 0.7772, 0.7638, 0.1388], ["Sr", 0.1783, 0.6021, 0.607], ["O", 0.6094, 0.3541, 0.041], ["O", 0.336, 0.4807, 0.5414], ["O", 0.0599, 0.6221, 0.9967], ["O", 0.6021, 0.7249, 0.7223], ["Sr", 0.2839, 0.8562, 0.6154], ["Sr", 0.4508, 0.3349, 0.6428], ["Y", 0.6508, 0.8957, 0.114], ["O", 0.8737, 0.7952, 0.8765], ["O", 0.3129, 0.1945, 0.5689], ["Y", 0.422, 0.6818, 0.1186], ["Y", 0.767, 0.1133, 0.5872], ["Sr", 0.0592, 0.1188, 0.5207], ["O", 0.2822, 0.7942, 0.1993], ["O", 0.8698, 0.2921, 0.9248], ["Sr", 0.1125, 0.0801, 0.9943], ["Sr", 0.4506, 0.7953, 0.8432], ["O", 0.794, 0.0076, 0.1361], ["O", 0.5339, 0.6847, 0.4487], ["O", 0.7907, 0.7511, 0.4955], ["Y", 0.6961, 0.3312, 0.4767], ["O", 0.7992, 0.2645, 0.6676], ["Y", 0.5048, 0.4685, 0.9555], ["O", 0.5897, 0.4497, 0.5447], ["O", 0.9044, 0.0248, 0.6576], ["Sr", 0.9349, 0.0963, 0.2766], ["O", 0.8292, 0.4477, 0.4878], ["Sr", 0.4351, 0.8369, 0.3681], ["Sr", 0.7543, 0.9531, 0.8236], ["O", 0.8276, 0.5596, 0.7725], ["Sr", 0.5035, 0.0774, 0.9287], ["O", 0.1554, 0.9943, 0.6468], ["Sr", 0.9507, 0.843, 0.5359], ["O", 0.9222, 0.0485, 0.9264], ["O", 0.3553, 0.5759, 0.2457], ["O", 0.3366, 0.449, 0.0011], ["Sr", 0.0337, 0.9148, 0.7825], ["O", 0.3294, 0.1371, 0.059], ["O", 0.4191, 0.1965, 0.7877], ["Sr", 0.3779, 0.9628, 0.137], ["O", 0.1379, 0.2818, 0.0848], ["O", 0.6013, 0.8932, 0.9451], ["O", 0.0722, 0.7531, 0.2207], ["O", 0.2162, 0.7707, 0.441], ["Y", 0.1647, 0.7629, 0.0566], ["O", 0.5281, 0.4493, 0.7892], ["O", 0.0527, 0.3142, 0.5532], ["Sr", 0.4721, 0.5029, 0.3943], ["O", 0.5146, 0.8089, 0.1866], ["O", 0.6559, 0.996, 0.6658], ["Sr", 0.2181, 0.3435, 0.4622], ["O", 0.58, 0.1915, 0.5483], ["O", 0.4388, 0.9579, 0.5325], ["O", 0.147, 0.1761, 0.8272], ["Sr", 0.6954, 0.7448, 0.3273], ["O", 0.0931, 0.0214, 0.178], ["Y", 0.2046, 0.6568, 0.3113], ["Sr", 0.4804, 0.2464, 0.1583], ["O", 0.0425, 0.7428, 0.6829]]}, "structure_after_r2scan": {"lattice_angstrom": [[12.189, 1.04, 0.203], [1.04, 12.378, 0.749], [0.203, 0.749, 12.164]], "sites_fractional": [["Sr", 0.7432, 0.648, 0.9194], ["Sr", 0.9417, 0.4203, 0.3319], ["Sr", 0.938, 0.3692, 0.9837], ["O", 0.6165, 0.123, 0.9496], ["Sr", 0.6344, 0.8265, 0.5718], ["O", 0.618, 0.5777, 0.0696], ["O", 0.3375, 0.7034, 0.6999], ["Sr", 0.7825, 0.5749, 0.6407], ["O", 0.13, 0.8918, 0.9603], ["Y", 0.4541, 0.0561, 0.6193], ["O", 0.8736, 0.5023, 0.1249], ["Sr", 0.9065, 0.1708, 0.7692], ["Y", 0.7236, 0.426, 0.1621], ["O", 0.0231, 0.9663, 0.4024], ["O", 0.3466, 0.9813, 0.7455], ["Sr", 0.2965, 0.5701, 0.8559], ["O", 0.2704, 0.0091, 0.2947], ["Sr", 0.9406, 0.9205, 0.095], ["Sr", 0.0184, 0.4017, 0.6892], ["Sr", 0.6213, 0.3069, 0.7991], ["Y", 0.1488, 0.896, 0.2922], ["Y", 0.7548, 0.1791, 0.0262], ["O", 0.7316, 0.9584, 0.4703], ["O", 0.8361, 0.2738, 0.1367], ["O", 0.3015, 0.2603, 0.2475], ["O", 0.3847, 0.6758, 0.98], ["O", 0.709, 0.4449, 0.336], ["Y", 0.0205, 0.6377, 0.8307], ["Sr", 0.1946, 0.4383, 0.1261], ["O", 0.8092, 0.1831, 0.4404], ["Y", 0.1703, 0.1742, 0.2013], ["Sr", 0.2473, 0.3067, 0.8918], ["Sr", 0.512, 0.5935, 0.6604], ["O", 0.0561, 0.2416, 0.325], ["Y", 0.2064, 0.1578, 0.6852], ["O", 0.1135, 0.507, 0.2962], ["Sr", 0.6685, 0.1006, 0.3347], ["Sr", 0.3969, 0.1023, 0.371], ["O", 0.1529, 0.5037, 0.7602], ["Sr", 0.9572, 0.6614, 0.1168], ["O", 0.5284, 0.0514, 0.2165], ["O", 0.7998, 0.7972, 0.1657], ["Sr", 0.2048, 0.6282, 0.5946], ["O", 0.6034, 0.3364, 0.0809], ["O", 0.3099, 0.495, 0.4644], ["O", 0.1291, 0.6183, 0.9859], ["O", 0.6322, 0.6985, 0.7498], ["Sr", 0.2554, 0.886, 0.6132], ["Sr", 0.424, 0.3218, 0.5786], ["Y", 0.6513, 0.9204, 0.1374], ["O", 0.8937, 0.7621, 0.9114], ["O", 0.315, 0.1768, 0.533], ["Y", 0.4839, 0.7102, 0.1234], ["Y", 0.722, 0.0808, 0.5883], ["Sr", 0.0122, 0.1285, 0.5031], ["O", 0.315, 0.806, 0.1749], ["O", 0.8012, 0.2931, 0.8863], ["Sr", 0.1234, 0.0825, 0.9691], ["Sr", 0.4577, 0.7995, 0.8285], ["O", 0.7756, 0.0403, 0.1668], ["O", 0.5651, 0.6752, 0.4722], ["O", 0.8123, 0.7142, 0.5116], ["Y", 0.7379, 0.3398, 0.5094], ["O", 0.7422, 0.227, 0.6642], ["Y", 0.4959, 0.4852, 0.0058], ["O", 0.5783, 0.4219, 0.5788], ["O", 0.8605, 0.9887, 0.6866], ["Sr", 0.9154, 0.1246, 0.2695], ["O", 0.8688, 0.4267, 0.5383], ["Sr", 0.4194, 0.8088, 0.3817], ["Sr", 0.7491, 0.9489, 0.8527], ["O", 0.8956, 0.5371, 0.8146], ["Sr", 0.4606, 0.063, 0.8778], ["O", 0.1083, 0.0315, 0.668], ["Sr", 0.92, 0.854, 0.5323], ["O", 0.8865, 0.0478, 0.9334], ["O", 0.4001, 0.5837, 0.232], ["O", 0.3494, 0.4069, 0.0061], ["Sr", 0.0213, 0.904, 0.7969], ["O", 0.3135, 0.1256, 0.0123], ["O", 0.3759, 0.2166, 0.7479], ["Sr", 0.3842, 0.9695, 0.1344], ["O", 0.1183, 0.2947, 0.0582], ["O", 0.5394, 0.8695, 0.0027], ["O", 0.0989, 0.7572, 0.1989], ["O", 0.2307, 0.7534, 0.4215], ["Y", 0.2122, 0.7523, 0.0515], ["O", 0.504, 0.4798, 0.8339], ["O", 0.0965, 0.2728, 0.5746], ["Sr", 0.5153, 0.5183, 0.3938], ["O", 0.562, 0.8008, 0.2379], ["O", 0.6059, 0.9901, 0.7109], ["Sr", 0.2019, 0.3346, 0.4167], ["O", 0.5535, 0.1648, 0.502], ["O", 0.4369, 0.9301, 0.517], ["O", 0.0908, 0.2349, 0.8163], ["Sr", 0.7273, 0.6938, 0.3407], ["O", 0.0727, 0.0384, 0.1611], ["Y", 0.2376, 0.6162, 0.3178], ["Sr", 0.4531, 0.2273, 0.1009], ["O", 0.0597, 0.7498, 0.6877]]}, "run_times": ["r²SCAN and HSE06 on the channel's crystal in our DFT code (4 atoms): 11 s on 16 vCPUs (Intel Xeon).", "melt and quench of the insulator on the channel with PET-MAD, 10 runs (278 atoms): 696 to 3,234 s each on 16 vCPUs (AMD EPYC, Intel Xeon).", "r²SCAN relaxation of the stack in our DFT code, 10 runs (368 atoms): 458 to 1,152 s each on 16 vCPUs (Intel Xeon).", "melt, quench and vibrations of the glass with PET-MAD, on its energy's gradient, 6 runs (101 atoms): 2,826 to 2,893 s each on 4 vCPUs (AMD EPYC).", "r²SCAN relaxation of the glass in our DFT code, 6 runs (101 atoms): 146 to 767 s each on 16 vCPUs (AMD EPYC, Intel Xeon).", "levels of the glass in our DFT code, once with HSE06 and twice with dielectric-dependent PBE0, 6 runs (101 atoms): 266 to 1,046 s each on 16 vCPUs (AMD EPYC, Intel Xeon)."]}